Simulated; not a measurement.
{"formula": "ZrSiO4", "space_group": "I4_1/a", "property": "effective masses", "method": {"name": "r²SCAN without spin–orbit coupling or phonons, as the bare bands' conductivity masses, averaged over each edge's carriers at 300 K", "program": "The DFT code and BoltzTraP2 26.3.1", "known_error": "We have no test on bands as narrow as its electrons', whose masses depend strongly on the functional, and whose real carriers often hop as small polarons, while in our tests the holes' masses of nine semiconductors were 13% off HSE06's."}, "notes": ["A carrier's mass is the harmonic mean over directions.", "The distance to the next band is the least at one k-point, among the states within 0.1 eV of the edge.", "Coordinates of k are in the reciprocal axes of the conventional cell.", "The remaining notes are on the crystal's structure and ground state.", "The measured crystal that matches it was made under high pressure, and may be only metastable at normal pressure.", "A real form can lie above another if it is made at high pressure or temperature. DFT can also misrank two forms, as r²SCAN puts rutile above anatase, and hcp Co above bcc.", "The gap in r²SCAN is typically 20 to 30% too narrow, by our tests."], "values": {"electron_mass_mₑ": 7.1, "electron_masses_by_direction_mₑ": {"in the ab plane": 5.5, "along c": 17}, "electron_density_of_states_mass_mₑ": 19, "effective_density_of_conduction_states_at_300_K_per_cm3": 2e+21, "conduction_bottom_at": "near k = (0.39, 0.39, 0.89)", "distance_to_the_next_conduction_band_eV": 0.0, "hole_mass_mₑ": 2.2, "hole_masses_by_direction_mₑ": {"in the ab plane": 1.6, "along c": 7.8}, "hole_density_of_states_mass_mₑ": 5.6, "effective_density_of_valence_states_at_300_K_per_cm3": 3.3e+20, "valence_top_at": "Γ", "distance_to_the_next_valence_band_eV": 0.0}, "structure": {"origin_choice": 2, "cell": {"a": 4.739, "c": 10.534}, "sites": [["Zr", "4a", 0, 0.25, 0.125], ["Si", "4b", 0, 0.25, 0.625], ["O", "16f", 0.157, 0.0087, 0.2977]], "relaxed_in": "r²SCAN", "starting_structure": "a measured one from the Crystallography Open Database"}, "ground_state": {"method": "r²SCAN", "program": "dft", "energy_above_hull_meV_per_atom": 69, "magnetic_order": "none"}, "notes_on_the_results": {"notes": ["Two bands meet at the valence top.", "The remaining notes are on the crystal's structure and ground state.", "The crystal lies 69 meV per atom above another structure of this formula, a measured one (COD 9002555) in space group I4_1/amd."]}, "run_times": {"this_property": ["r²SCAN single point with band energies, 3 runs (12 atoms, 75 k-points): from 3 s (bands at 2 k-points) to 10 s (bands at 67 k-points) on 4 vCPUs, summing to 20 s.", "r²SCAN single point with band energies, 4 runs (12 atoms, 75 k-points): from 6 s (bands at 264 k-points) to 11 s (bands at 320 k-points) on 16 vCPUs, summing to 34 s.", "BoltzTraP2, band interpolation and Boltzmann transport (12 atoms, 5 bands, 623 irreducible k-points): 35 s on 4 vCPUs (AMD EPYC).", "Together these used 13 vCPU-minutes."]}}